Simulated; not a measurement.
{"formula": "La3ScSb2", "space_group": "Immm", "property": "optical response and colour of a metal", "method": {"name": "r²SCAN+rVV10", "program": "dft", "known_error": "In our tests on 21 metals, its reflectance near 633 nm missed the measured one by 4 percentage points in the median, but by 19 to 28 in copper, TiN and AuAl₂, and in an earlier test by 38 in VN."}, "notes": ["The spectrum is that of independent particles, without local fields or spin–orbit coupling. The free electrons' damping isn't calculated, but taken as 0.1 eV. The transitions between bands are smeared by 0.1 eV, and their lifetimes, which would smooth peaks and dips, are left out.", "A reflectance is a flat surface's at normal incidence, and the colour is that of its mirror reflection in daylight. They and ε are means over polarisations. The film is free-standing and has that mean ε, and the sunlight is AM1.5G. The sphere is far smaller than the wavelength, and a value for a range is a mean over photon energy. The dip is the lowest clear local minimum from 390 to 750 nm, and its place is only rough.", "These are the figures of the magnetic order that is given, and can change much with that order. The plasma energy and colour can be far off if the moments are false. r²SCAN+rVV10 misplaces the f levels of La, so the transitions from or to them are unreliable.", "The lowest plasmon is taken as the first energy at which ε₁ rises through zero with an ε₂ under 2, or under 5 if that zero is sharp. The strongest peak of energy loss can lie far higher. Over 8 eV ε₁ often grazes zero, so the plasmon can be many eV wide, and another zero could have counted. Its energy hasn't been tested against measurement.", "The remaining notes are on the crystal's structure and ground state.", "r²SCAN+rVV10 can give a metal moments that are too large, or that the real one lacks, and can choose the wrong order."], "structure": {"cell": {"a": 4.424, "b": 4.783, "c": 17.477}, "sites": [["La", "2a", 0, 0, 0], ["La", "4j", 0.5, 0, 0.1775], ["Sc", "2c", 0.5, 0.5, 0], ["Sb", "4j", 0.5, 0, 0.3694]], "relaxed_in": "r²SCAN+rVV10", "starting_structure": "a calculated one from the Alexandria database"}, "values": {"unscreened_plasma_energy_of_free_electrons_eV": 2.48, "least_unscreened_plasma_energy_over_polarisations_eV": 1.83, "polarisation_of_plasmon_and_onset": "along a", "lowest_plasmon_eV": 13.27, "interband_onset_eV": null, "reflectance_percent": {"450 nm": 38, "550 nm": 37, "633 nm": 38, "650 nm": 39}, "permittivity_at_633_nm": {"ε1": 2.7, "ε2": 9.7}, "dip_in_reflectance": {"wavelength_nm": 580, "reflectance_percent": 36}, "interband_ε2": {"0.5 eV": 45, "0.75 eV": 28, "1 eV": 22, "1.25 eV": 18, "1.5 eV": 14, "2 eV": 9.5, "3 eV": 10, "5 eV": 8.9}, "colour_CIELAB": {"L*": 68, "a*": -1, "b*": -1, "C*": 1}, "sunlight_absorbed_by_an_opaque_piece_percent": 54, "daylight_through_a_10_nm_film_percent": 40, "width_of_hyperbolic_range_eV": 0.0, "absorption_of_a_small_sphere_in_water_um2_per_um3": {"400 to 700 nm": 17, "700 to 1350 nm": 8.5}, "mean_interband_ε2_from_800_to_2500_nm": 24}, "ground_state": {"method": "r²SCAN+rVV10", "program": "dft", "energy_above_hull_meV_per_atom": 53, "magnetic_order": "ferromagnetic"}, "notes_on_the_results": {"notes": ["The free electrons' plasma energy is 2.48 eV (2.9 along a, 2.6 along b and 1.8 along c). The plasmon is given for light polarised along a, where the crystal conducts best. That polarisation's ε₁ first rises through zero at 1.86 eV, but with an ε₂ of 11 that is too damped to count as a plasmon. The lowest zero that is sharp, or has little loss, is the plasmon at 13.27 eV.", "For light polarised along a, the ε₂ of the transitions between bands is already over 1 at 0.3 eV, the lowest energy that is looked at, so no onset is given. A clear window, in which it stays under 1 just above the plasmon, is looked for only where the plasmon lies under 5 eV.", "At 633 nm, depending on the polarisation, it reflects 42% along a, 35% along b and 36% along c, a contrast of 6 points by the unrounded values.", "The absorption of a small sphere of it in water has no strong, clear peak between 0.5 and 5 eV, but rises to 54 μm² per μm³ by 5 eV. The sphere's plasmon needs ε₁ near −3.5 and a small ε₂.", "From 0.58 eV to 1.85 eV, ε₁ is negative for one polarisation and positive for another, and that is the widest of several such stretches. But to count as hyperbolic it has to be larger in size than ε₂ in both, and no such range is 0.05 eV wide. Within that stretch it comes nearest at 1.36 eV, where ε is −3.9 + 17i along a, −0.97 + 18i along b and 3.7 + 17i along c."]}, "run_times": {"this_property": ["r²SCAN+rVV10 single point with independent-particle optics (6 atoms, 512 k-points, 131 bands, k·p interpolation between the k-points, spin-polarised): 69 s on 16 vCPUs (AMD EPYC)."]}}